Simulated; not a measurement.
{"formula": "CaIr2Sb2", "space_group": "P4/nmm", "property": "electric field gradients and quadrupole couplings", "method": {"name": "r²SCAN", "program": "dft", "known_error": "These runs use's own PAW data, which differ from the ground state's."}, "notes": ["The gradients are for atoms at rest. Vzz is the tensor's principal value of largest size. A coupling is the size of eQVzz/h, for the isotope's tabulated quadrupole moment Q (Stone, IAEA, INDC(NDS)-0833, 2021). A site's number counts its element's sites in the structure's order.", "Spin–orbit coupling is left out, which can move the gradients at and beside Ir and Sb. In our tests it moved some heavy elements' by next to nothing, and Bi's in Bi₂Se₃ by over half."], "caution": "Some of these results are doubtful; see the notes after them.", "structure": {"origin_choice": 2, "cell": {"a": 4.433, "c": 10.822}, "sites": [["Ca", "2c", 0.25, 0.25, 0.2452], ["Ir", "2a", 0.75, 0.25, 0], ["Ir", "2c", 0.25, 0.25, 0.6274], ["Sb", "2b", 0.75, 0.25, 0.5], ["Sb", "2c", 0.25, 0.25, 0.8648]], "relaxed_in": "r²SCAN", "starting_structure": "a calculated one from the Alexandria database"}, "values": {"sites": {"Ca": {"Vzz_1e21_V_per_m2": 0.75, "asymmetry": 0.0, "isotope": "43Ca", "quadrupole_coupling_size_MHz": 0.743, "highest_NQR_line_MHz": 0.159}, "Ir1": {"Vzz_1e21_V_per_m2": -8.34, "asymmetry": 0.0, "Vzz_axis": "along c", "isotope": "191Ir", "quadrupole_coupling_size_MHz": 165, "highest_NQR_line_MHz": 82.3}, "Ir2": {"Vzz_1e21_V_per_m2": -9.85, "asymmetry": 0.0, "Vzz_axis": "along c (towards a neighbouring Sb)", "isotope": "191Ir", "quadrupole_coupling_size_MHz": 194, "highest_NQR_line_MHz": 97.2}, "Sb1": {"Vzz_1e21_V_per_m2": -13.3, "asymmetry": 0.0, "isotope": "121Sb", "quadrupole_coupling_size_MHz": 175, "highest_NQR_line_MHz": 52.5}, "Sb2": {"Vzz_1e21_V_per_m2": -8.99, "asymmetry": 0.0, "isotope": "121Sb", "quadrupole_coupling_size_MHz": 118, "highest_NQR_line_MHz": 35.4}}}, "ground_state": {"method": "r²SCAN", "program": "dft", "energy_above_hull_meV_per_atom": 78, "magnetic_order": "none"}, "notes_on_the_results": {"notes": ["By Löwdin's projections in the DFT code, Ir1's d orbitals hold 8.24 electrons, and dxy + dx²−y² − (dxz + dyz)/2 − dz² is −0.19, with z along the axis of Vzz; Ir2's d orbitals hold 8.31 electrons, and dxy + dx²−y² − (dxz + dyz)/2 − dz² is −0.13, with z along the axis of Vzz. These counts move charge from anions to cations, so they compare only between sites with like neighbours, and to about 0.03 electron. A positive imbalance makes Vzz more positive, but uneven p orbitals, which aren't counted, often outweigh it.", "The gradient at Ir1 and Ir2 is less sure than the known error says.", "At Ca, Sb1 and Sb2, a coarser mesh of k-points may change the gradient by up to a quarter, or by 0.04 × 10²¹ V/m² where it is small."]}, "run_times": {"this_property": ["r²SCAN single point with electric field gradients (10 atoms, 1,960 k-points): 62 s on 4 vCPUs (Intel Xeon).", "r²SCAN single point with electric field gradients on a coarser k-mesh as a check (10 atoms, 864 k-points): 49 s on 4 vCPUs (Intel Xeon).", "r²SCAN single point (10 atoms, 384 k-points): 25 s on 4 vCPUs (AMD EPYC).", "Together these used 9.1 vCPU-minutes."]}}